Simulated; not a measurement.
{"reaction": "[Hf(OH)₆]²⁻ + HF ⇌ [HfF(OH)₅]²⁻ + H₂O", "what": "Exchange of hydroxide, oxide or water for HF, to give Hf(IV) with 1 × fluoride, at a net charge of −2", "ligand": {"name": "fluoride", "as_a_neutral_molecule": "HF", "SMILES_without_its_movable_protons,_and_with_its_donors_numbered": "[F-:1]"}, "about": "An equilibrium in water at 25 °C and infinite dilution, of the sort that decides what wet etches, cleans and polishes dissolve and keep in solution. A complex here has one central atom, and is given in its lowest form found, with whatever number of bound waters that has. Ions and ligands are crossed to fill series, so many of these species would really precipitate, polymerise or react further, or form too slowly to be seen, and none of that is considered.", "series": ["Exchange of hydroxide, oxide or water for HF, to give M(IV) with 1 × fluoride, at a net charge of −2", "Exchange of hydroxide, oxide or water for L, with a charge of 0, to give Hf(IV) with 1 × L, at a net charge of −2", "Exchange of hydroxide, oxide or water for HF, to give Hf(IV) with n × fluoride, at a net charge of −2", "Exchange of hydroxide, oxide or water for HF, to give Hf(IV) with 1 × fluoride, at a net charge of q"], "method": {"solvent": "There are two models of the water, both inside a continuum. The fuller one gives each solute 12 explicit outer waters, beyond any that are bound to its centre. The other has no outer waters. The continuum has no hydrogen bonds, and hydrates small or highly charged ions too weakly, so without outer waters a reaction that neutralises charge is often too favourable by many powers of ten.", "structures": "The learned potential OrbMol-v2, with a cheap continuum and corrections from DFT, searched the number of bound waters, the donors, the protons' places, the shape and the conformation. The lowest forms were then relaxed in B3LYP-D4 by PySCF, in C-PCM water with SMD's radii, with def2-SVP on H to F, def2-TZVP on heavier atoms (less the main groups' f functions), and diffuse functions on N, chalcogens and halogens. They were ranked by their free energy in ωB97M-V, the main method, less 8 kJ/mol for each bound water, which is our estimate of its gain from outer waters. The lowest was given outer waters, as were any close second and any likely form with one or two more bound waters, which may last only among outer ones. The lowest of those was then taken, by that method and the potential's vibrations, or by DFT's own where those were in doubt. It's used in every method. The model with no outer waters uses the form from which that cluster was begun, which needn't be its own lowest. Except under its clusters, a species is described below as it is with no outer waters.", "outer_waters": "The learned potential searched about 250 arrangements of the outer waters on that form, and B3LYP-D4 relaxed the whole of the likeliest cluster in which the solute keeps its protons and ligands. Its vibrations are from one-sided differences of DFT's forces, less the potential's estimate of their anharmonic error. A solute X has the chemical potential of X(H₂O)₁₂, less that of (H₂O)₁₂ at a twelfth of the liquid's concentration. One minimum so stands for the liquid's many arrangements. Bound waters may come off as it relaxes, which leaves more than 12 outer ones, and those further ones are subtracted at water's own chemical potential. The solute's conformation isn't searched again among the waters, so it may keep an inner hydrogen bond that they would really open. A free ligand, or an ion with only water's ligands, usually has the mean of two or three independent searches. Any CCSD(T) value with outer waters is ωB97M-V's, plus what CCSD(T) changes in the reaction without them, in which each proton is for this counted as H₃O⁺ less H₂O. There is none if a species has another form among the waters.", "free_energies": "All methods share the terms for nuclear motion: a rigid rotor with B3LYP-D4's unscaled harmonic vibrations, from differences of its forces, with Grimme's free-rotor entropy for modes under about 100 cm⁻¹. Small imaginary wavenumbers, which waters' nearly free turns often give, count as real. The terms include the spin's multiplicity and the symmetry number, which for a complex and its clusters is that of its donors on the nearest ideal polyhedron, halved if it's chiral and its ligand isn't. A linear complex has the whole molecule's, if that is larger. Other forms, conformers and orbital degeneracy aren't counted. Solutes are at 1 mol/L, and water is the pure liquid.", "stand_ins": "So it searched again, with a closed-shell element standing in for the centre, for the forms and outer waters of [Hf(OH)₆]²⁻, and for the forms and outer waters of [HfF(OH)₅]²⁻. DFT relaxed both results with the real element, and the second was taken if it was clearly lower or a new form.", "energies": "Final energies are single points by PySCF, in the def2-TZVPD basis with density fitting, in SMD's continuum of water at 25 °C, with SMD18's radii for Br and I and at least 2 Å for each metal. Elements past Kr have def2's scalar-relativistic core potentials, and there is no other relativity, no spin–orbit coupling and no counterpoise correction. The second continuum is C-PCM, with 1.2 times the van der Waals radii (1.32 Å for H, and at least 2.4 Å for metals) and no surface tensions. The values in a vacuum are on the same structures. There most ions with two or more negative charges don't bind their last electrons, which only the basis holds in. CCSD(T) is a composite estimate of its basis limit in a vacuum, with ωB97M-V's solvation energy added: Hartree–Fock in quadruple zeta, MP2's correlation extrapolated from triple and quadruple zeta (both by PySCF), and Psi4's DLPNO-CCSD(T) less its local MP2 in triple zeta, with its normal cut-offs, but for a tight one on pairs and looser ones on triples. The bases are jun-cc-pV(n+d)Z for H, B to F and Al to Cl, cc-pwCVnZ for the d block, and aug-cc-pwCVnZ less its highest diffuse shell for the heavier p block, with core potentials from Cu on. The d block's outer cores and the heavier p block's d shells are correlated, and other cores are frozen. On 14 small reactions of ours, the local approximation was 0.014 eV (0.6% of their mean size) from canonical CCSD(T) on average, and at most 0.04 eV (3%), and bound every complex a little too weakly.", "water": "With outer waters, a water molecule's chemical potential is the step from (H₂O)₁₂ to (H₂O)₁₃, by the means of about 16 searches of each. Without them, it's that of one molecule in the continuum, at 55.34 mol/L.", "properties": "Charges, spins and Wiberg's bond orders are of ωB97M-V's orbitals in SMD, in intrinsic atomic orbitals that are built on the free atoms' Hartree–Fock orbitals. The frontier levels are that calculation's too, where the lowest empty one is often a diffuse state, and the dipole is about the centre of mass.", "tests": "Of 464 species that were searched again with twice the starts, 13 came out over 14 kJ/mol lower with outer waters, which is 2.5 powers of ten in a constant, and 13 as much higher. The largest fall was 25 kJ/mol. Of 925 searches of outer waters on ions that had several, 1 ended over 25 kJ/mol above their middle one, or the lower of two. Such a stray is left out, but wouldn't be noticed in a complex with a ligand, which nearly always has only one. In 189 reactions with no outer waters, ωB97M-V/def2-QZVPPD was 2.9 kJ/mol from the main method on average (4.2% of their free energies' mean size). In 189 reactions with no outer waters, ωB97M-V by Psi4 was 0.9 kJ/mol from the main method on average (1.3% of their free energies' mean size).", "runs": "The runs below include those on rival forms, whose warnings needn't apply to the forms that are used."}, "doubts": ["Some of these results are doubtful; see the notes after them."], "results": [{"model": "with 12 outer waters", "equation": "[Hf(OH)₆]²⁻ + HF ⇌ [HfF(OH)₅]²⁻ + H₂O", "known_error": "We found too few measured constants of this sort to check it. As a rough guide, this is the check of our binding constants. Against 553 binding constants that were measured, or follow from measured constants, ωB97M-V's values with 12 outer waters were 2.5 powers of ten off on average (50% of their mean size), with a mean error of +1.8.", "scatter": "Independent searches of one solute's outer waters scatter by about 6 kJ/mol, which here is a standard deviation of about 1.3 in the value.", "log₁₀ K of exchange": {"ωB97M-V": 10.1, "PBE0-D3(BJ)": 8.9, "r²SCAN-D4": 8.6, "CCSD(T)": 9.9}, "agreement": "The 4 methods agree in sign, and span 1.5, or 15% of ωB97M-V's value. They share the structures and the model of the water, whose errors aren't in that spread."}, {"model": "with no outer waters", "equation": "[Hf(OH)₆]²⁻ + HF ⇌ [HfF(OH)₅]²⁻ + H₂O", "known_error": "We found too few measured constants of this sort to check it. As a rough guide, this is the check of our binding constants. Against 553 binding constants that were measured, or follow from measured constants, ωB97M-V's values with no outer waters were 9.3 powers of ten off on average (185% of their mean size), with a mean error of +9.3.", "log₁₀ K of exchange": {"ωB97M-V": 13.9, "PBE0-D3(BJ)": 13.9, "r²SCAN-D4": 14.2, "LC-ωPBE-D3(BJ)": 14.5, "CCSD(T)": 13.7}, "agreement": "The 5 methods agree in sign, and span 0.8, or 6% of ωB97M-V's value. They share the structures and the model of the water, whose errors aren't in that spread.", "in_another_continuum": {"ωB97M-V in C-PCM": 14.7}}], "free_energy's_parts_kJ_per_mol": {"ωB97M-V energy in a vacuum": -83.4, "ωB97M-V SMD solvation": -2.4, "B3LYP-D4 nuclear motion, with spin and symmetry": 6.2, "total with no outer waters": -79.6, "ωB97M-V change to the model with outer waters": 22.2, "total with 12 outer waters": -57.4}, "species": [{"species": "[Hf(OH)₆]²⁻", "spin": "singlet", "coordination_number": 6, "shape": "octahedral", "bonds_to_the_centre": [{"donor": "OH", "B3LYP-D4_lengths_Å": [2.108, 2.112, 2.114, 2.118, 2.126, 2.126], "ωB97M-V_bond_orders": [0.65, 0.64, 0.63, 0.62, 0.61, 0.61]}], "ωB97M-V_charges_e": {"Hf": 1.63, "OH, on average": -0.6}, "most_positive_proton": {"on": "O", "ωB97M-V_charge_e": 0.374, "B3LYP-D4_bond_length_Å": 0.967}, "ωB97M-V_levels_eV": {"highest filled": -9.742, "lowest empty": 0.902}, "ωB97M-V_dipole_D": 4.45, "ωB97M-V_SMD_solvation_energy_kJ_per_mol": -929.7, "CCSD_T1_diagnostic": 0.016, "B3LYP-D4_zero_point_energy_kJ_per_mol": 187.4, "B3LYP-D4_symmetric_stretch_of_the_bonds_to_the_centre_cm⁻¹": 537, "symmetry_number": 24, "searched": {"relaxations by the learned potential": 528, "constitutions ranked by DFT": 17, "forms that DFT began to relax": 11}, "its_clusters_with_outer_waters": [{"hydrogen_bonds_given_to_the_outer_waters": 6, "hydrogen_bonds_taken_from_them": 11, "ωB97M-V_charge_on_them_e": -0.8, "B3LYP-D4_bonds_to_the_centre_Å": {"OH": [2.093, 2.116, 2.118, 2.132, 2.136, 2.139]}, "ωB97M-V_chemical_potential_less_that_with_no_outer_waters_kJ_per_mol": -43.4}, {"hydrogen_bonds_given_to_the_outer_waters": 4, "hydrogen_bonds_taken_from_them": 11, "ωB97M-V_charge_on_them_e": -0.84, "B3LYP-D4_bonds_to_the_centre_Å": {"OH": [2.063, 2.105, 2.118, 2.138, 2.14, 2.162]}, "ωB97M-V_chemical_potential_less_that_with_no_outer_waters_kJ_per_mol": -56.5}, {"hydrogen_bonds_given_to_the_outer_waters": 4, "hydrogen_bonds_taken_from_them": 11, "ωB97M-V_charge_on_them_e": -0.83, "B3LYP-D4_bonds_to_the_centre_Å": {"OH": [2.102, 2.112, 2.114, 2.127, 2.134, 2.139]}, "ωB97M-V_chemical_potential_less_that_with_no_outer_waters_kJ_per_mol": -53.1}]}, {"species": "HF", "spin": "singlet", "most_positive_proton": {"on": "F", "ωB97M-V_charge_e": 0.511, "B3LYP-D4_bond_length_Å": 0.936}, "ωB97M-V_most_negative_donor's_charge_e": -0.51, "ωB97M-V_levels_eV": {"highest filled": -14.327, "lowest empty": 2.126}, "ωB97M-V_dipole_D": 2.17, "ωB97M-V_SMD_solvation_energy_kJ_per_mol": -17.9, "CCSD_T1_diagnostic": 0.01, "B3LYP-D4_zero_point_energy_kJ_per_mol": 23.4, "symmetry_number": 1, "searched": {"relaxations by the learned potential": 88, "constitutions ranked by DFT": 1, "forms that DFT began to relax": 1}, "its_clusters_with_outer_waters": [{"hydrogen_bonds_given_to_the_outer_waters": 1, "hydrogen_bonds_taken_from_them": 2, "ωB97M-V_charge_on_them_e": 0.17, "ωB97M-V_chemical_potential_less_that_with_no_outer_waters_kJ_per_mol": -12.1}, {"hydrogen_bonds_given_to_the_outer_waters": 1, "hydrogen_bonds_taken_from_them": 1, "ωB97M-V_charge_on_them_e": 0.16, "ωB97M-V_chemical_potential_less_that_with_no_outer_waters_kJ_per_mol": -9.1}, {"hydrogen_bonds_given_to_the_outer_waters": 1, "hydrogen_bonds_taken_from_them": 2, "ωB97M-V_charge_on_them_e": 0.17, "ωB97M-V_chemical_potential_less_that_with_no_outer_waters_kJ_per_mol": -8.6}]}, {"species": "[HfF(OH)₅]²⁻", "spin": "singlet", "coordination_number": 6, "shape": "octahedral", "opposite_each_other": ["F and OH", "OH and OH", "OH and OH"], "bonds_to_the_centre": [{"donor": "F", "B3LYP-D4_lengths_Å": [2.065], "ωB97M-V_bond_orders": [0.55]}, {"donor": "OH", "B3LYP-D4_lengths_Å": [2.101, 2.106, 2.111, 2.119, 2.119], "ωB97M-V_bond_orders": [0.64, 0.65, 0.63, 0.62, 0.62]}], "ωB97M-V_charges_e": {"Hf": 1.66, "F": -0.65, "OH, on average": -0.6}, "most_positive_proton": {"on": "O", "ωB97M-V_charge_e": 0.376, "B3LYP-D4_bond_length_Å": 0.967}, "ωB97M-V_levels_eV": {"highest filled": -9.788, "lowest empty": 0.904}, "ωB97M-V_dipole_D": 5.03, "ωB97M-V_SMD_solvation_energy_kJ_per_mol": -919.3, "CCSD_T1_diagnostic": 0.0159, "B3LYP-D4_zero_point_energy_kJ_per_mol": 159.3, "symmetry_number": 4, "searched": {"relaxations by the learned potential": 528, "constitutions ranked by DFT": 16, "forms that DFT began to relax": 11}, "B3LYP-D4_harmonic_wavenumbers_cm⁻¹": "84 94 109 124 156 157 167 180 190 200 227 228 240 246 403 405 414 416 428 460 490 495 501 507 539 3832 3832 3833 3834 3840", "B3LYP-D4_atoms_Å": "Hf 0.000 0.000 0.000; F 0.919 -1.850 0.014; O 1.553 0.807 1.194; O -1.307 -0.912 -1.396; O -1.057 -0.632 1.708; O 1.189 0.764 -1.567; O -1.206 1.719 0.049; H 0.859 0.646 -2.468; H -1.654 -0.025 2.165; H 1.483 0.676 2.149; H -1.051 2.398 -0.622; H -2.036 -0.372 -1.732", "its_clusters_with_outer_waters": [{"hydrogen_bonds_given_to_the_outer_waters": 3, "hydrogen_bonds_taken_from_them": 11, "ωB97M-V_charge_on_them_e": -0.76, "B3LYP-D4_bonds_to_the_centre_Å": {"F": [2.09], "OH": [2.081, 2.102, 2.106, 2.126, 2.129]}, "ωB97M-V_chemical_potential_less_that_with_no_outer_waters_kJ_per_mol": -47.8}], "the_first_cluster's_B3LYP-D4_atoms_Å": "Hf 0.000 0.000 0.000; F -2.051 -0.399 -0.050; O -0.526 1.977 0.483; O 0.720 -1.970 -0.346; O -0.145 0.229 -2.089; O -0.171 -0.667 2.015; O 1.959 0.695 0.079; O -1.210 -3.829 -0.049; H -1.410 2.185 0.818; H 1.128 -2.091 -1.223; H -0.980 -0.017 -2.523; H 0.631 -1.046 2.403; H 2.082 1.644 0.274; H -1.634 -3.499 0.774; H -0.477 -3.171 -0.195; O 2.118 -3.094 1.608; H 2.552 -3.886 1.257; H 1.586 -2.723 0.841; O 1.595 3.544 0.647; H 0.722 3.055 0.647; H 1.776 3.738 1.578; O 3.689 -0.799 1.582; H 3.059 -0.226 1.071; H 3.206 -1.654 1.666; O -3.462 1.208 1.690; H -2.859 1.135 2.464; H -3.055 0.608 1.032; O 5.571 -1.172 -0.356; H 5.624 -2.121 -0.544; H 4.923 -1.094 0.394; O 3.652 0.120 -1.963; H 3.039 0.337 -1.211; H 4.404 -0.339 -1.528; O -2.928 -0.870 -2.585; H -2.811 -1.848 -2.607; H -2.747 -0.650 -1.648; O 1.716 -1.547 -3.102; H 2.511 -1.062 -2.783; H 0.987 -0.927 -2.852; O -1.534 0.885 3.707; H -0.985 0.293 3.117; H -1.844 0.309 4.422; O -2.070 -2.578 2.319; H -1.822 -3.084 3.107; H -1.368 -1.874 2.235; O -2.524 -3.630 -2.420; H -2.104 -3.723 -1.523; H -3.355 -4.126 -2.362; O 1.595 1.977 -3.250; H 0.917 1.371 -2.853; H 2.438 1.549 -3.029"}], "notes_on_the_results": {"doubts": ["[Hf(OH)₆]²⁻: In a cluster with outer waters: It has an imaginary wavenumber of 114i cm⁻¹, which was counted as real, so it may not be a minimum."]}, "run_times": ["a search by a learned potential (OrbMol-v2, with a cheap continuum), with single points by B3LYP-D4 in C-PCM water in PySCF, 4 runs (2 to 13 atoms): 18 to 132 s each on 8 vCPUs (AMD EPYC).", "relaxation of the likeliest forms by B3LYP-D4 in C-PCM water, in PySCF, 6 runs (12 to 16 atoms): 105 to 250 s each on 8 vCPUs (AMD EPYC, Intel Xeon).", "a search by a learned potential (OrbMol-v2, with a cheap continuum), with single points and forces by B3LYP-D4 in C-PCM water in PySCF, 2 runs (18 to 19 atoms): 133 to 246 s each on 8 vCPUs (AMD EPYC, Intel Xeon).", "a search by a learned potential (OrbMol-v2, with a cheap continuum and a closed-shell stand-in for the centre), with single points by B3LYP-D4 in C-PCM water in PySCF (13 atoms): 66 s on 8 vCPUs (Intel Xeon).", "a search by a learned potential (OrbMol-v2, with a cheap continuum and a closed-shell stand-in for the centre), with single points and forces by B3LYP-D4 in C-PCM water in PySCF, 3 runs (12 to 19 atoms): 102 to 197 s each on 8 vCPUs (AMD EPYC, Intel Xeon).", "relaxation of the likeliest forms by B3LYP-D4 in C-PCM water, in PySCF, 2 runs (2 to 3 atoms): 16 to 17 s each on 4 vCPUs (AMD EPYC).", "vibrations by B3LYP-D4 in C-PCM water, in PySCF, 3 runs (2 to 12 atoms): 5 to 385 s each on 4 vCPUs (AMD EPYC, Intel Xeon).", "def2-TZVPD single points in PySCF, in four functionals in SMD water, and in ωB97M-V also in C-PCM and a vacuum, 9 runs (2 to 13 atoms): 9 to 269 s each on 4 vCPUs (AMD EPYC).", "vibrations by B3LYP-D4 in C-PCM water, in PySCF (13 atoms): 157 s on 16 vCPUs (Intel Xeon).", "a search for forms with more bound waters by a learned potential (OrbMol-v2, with a cheap continuum), with single points by B3LYP-D4 in C-PCM water in PySCF, 2 runs (18 to 19 atoms): 58 to 61 s each on 8 vCPUs (AMD EPYC, Intel Xeon).", "a search of outer waters by a learned potential (OrbMol-v2, with a cheap continuum), 8 runs (38 to 51 atoms): 374 to 1,105 s each on 32 vCPUs (AMD EPYC, Intel Xeon).", "relaxation with outer waters by B3LYP-D4 in C-PCM water, in PySCF, 13 runs (38 to 51 atoms): 313 to 1,168 s each on 16 vCPUs (AMD EPYC, Intel Xeon).", "a search of outer waters by a learned potential (OrbMol-v2, with a cheap continuum), with a closed-shell stand-in for the centre, 5 runs (48 to 51 atoms): 694 to 1,255 s each on 32 vCPUs (AMD EPYC, Intel Xeon).", "vibrations with outer waters by B3LYP-D4 in C-PCM water, in PySCF, 11 runs (38 to 51 atoms): 856 to 1,736 s each on 32 vCPUs (AMD EPYC, Intel Xeon).", "def2-TZVPD single points in PySCF, in three functionals in SMD water, 5 runs (48 to 51 atoms): 773 to 1,093 s each on 16 vCPUs (AMD EPYC, Intel Xeon).", "def2-TZVPD single points in PySCF, in three functionals in SMD water, 3 runs (38 atoms): 551 to 857 s each on 8 vCPUs (AMD EPYC, Intel Xeon)."]}